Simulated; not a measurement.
{"formula": "Li3Sc(BO3)2", "space_group": "P2_1/c", "property": "infrared spectrum", "method": {"name": "r²SCAN, from the harmonic vibrations at Γ and the Born charges", "program": "dft", "known_error": "In our tests of r²SCAN on 200 measured infrared and Raman lines of 41 crystals, half of the frequencies were within 1.6% and nine in ten within 7%, soft ones worst, but no intensity was compared with a measurement."}, "notes": ["By symmetry, the optical modes are 15Ag + 15Bg, seen in Raman spectra alone; and 20Au + 19Bu, seen in infrared spectra alone.", "Only a few kinds of bond are examined in naming a mode's motion, so it may also stretch others.", "The lines are at their harmonic, transverse frequencies. Stability away from Γ wasn't calculated. Intensities are areas, averaged over directions and for a mole of the formula as it's written. A relative one has the largest as 100, and is null where symmetry forbids the line. Brackets give the direction of the field that is absorbed. Only the main shares of the kinetic energy are given.", "The remaining notes are on the crystal's structure and ground state.", "The gap in r²SCAN is typically 20 to 30% too narrow, by our tests."], "caution": "Some of these results are doubtful; see the notes after them.", "structure": {"cell": {"a": 4.764, "b": 5.928, "c": 9.383, "beta": 119.84}, "sites": [["Li", "2a", 0, 0, 0], ["Li", "4e", 0.3128, 0.2509, 0.2965], ["Sc", "2c", 0, 0, 0.5], ["B", "4e", 0.3908, 0.6931, 0.3757], ["O", "4e", 0.1224, 0.7357, 0.3898], ["O", "4e", 0.3072, 0.2477, 0.4966], ["O", "4e", 0.3709, 0.5832, 0.2412]], "relaxed_in": "r²SCAN", "starting_structure": "a measured one from the Crystallography Open Database"}, "values": {"infrared_active_lines": 39, "strongest_line_cm-1": 1258, "its_intensity_km_per_mol": 2403, "total_intensity_km_per_mol": 10345, "highest_polar_longitudinal_frequency_cm-1": 1413, "lines": [{"frequency_cm-1": 109, "symmetry": "Au (∥ b)", "relative_intensity": 0, "raman_active": false, "kinetic_energy": "O 56%, Li 33%"}, {"frequency_cm-1": 119, "symmetry": "Bu (⊥ b)", "relative_intensity": 3, "raman_active": false, "kinetic_energy": "Li 71%, O 16%"}, {"frequency_cm-1": 141, "symmetry": "Ag", "relative_intensity": null, "raman_active": true, "kinetic_energy": "O 86%", "motion": "shifts BO₃ groups"}, {"frequency_cm-1": 152, "symmetry": "Bu (⊥ b)", "relative_intensity": 0, "raman_active": false, "kinetic_energy": "O 52%, Sc 31%"}, {"frequency_cm-1": 157, "symmetry": "Au (∥ b)", "relative_intensity": 0, "raman_active": false, "kinetic_energy": "O 68%, Sc 21%"}, {"frequency_cm-1": 174, "symmetry": "Ag", "relative_intensity": null, "raman_active": true, "kinetic_energy": "O 79%", "motion": "shifts BO₃ groups"}, {"frequency_cm-1": 183, "symmetry": "Bg", "relative_intensity": null, "raman_active": true, "kinetic_energy": "O 87%"}, {"frequency_cm-1": 184, "symmetry": "Au (∥ b)", "relative_intensity": 1, "raman_active": false, "kinetic_energy": "Li 40%, Sc 32%, O 24%"}, {"frequency_cm-1": 215, "symmetry": "Au (∥ b)", "relative_intensity": 0, "raman_active": false, "kinetic_energy": "Sc 52%, O 38%"}, {"frequency_cm-1": 225, "symmetry": "Bg", "relative_intensity": null, "raman_active": true, "kinetic_energy": "O 87%", "motion": "turns BO₃ groups"}, {"frequency_cm-1": 235, "symmetry": "Bu (⊥ b)", "relative_intensity": 5, "raman_active": false, "kinetic_energy": "O 43%, Sc 34%, Li 22%"}, {"frequency_cm-1": 254, "symmetry": "Bu (⊥ b)", "relative_intensity": 11, "raman_active": false, "kinetic_energy": "O 59%, Sc 27%"}, {"frequency_cm-1": 255, "symmetry": "Au (∥ b)", "relative_intensity": 5, "raman_active": false, "kinetic_energy": "O 36%, Li 35%, Sc 26%"}, {"frequency_cm-1": 260, "symmetry": "Bg", "relative_intensity": null, "raman_active": true, "kinetic_energy": "O 85%", "motion": "turns BO₃ groups"}, {"frequency_cm-1": 261, "symmetry": "Ag", "relative_intensity": null, "raman_active": true, "kinetic_energy": "O 78%"}, {"frequency_cm-1": 284, "symmetry": "Au (∥ b)", "relative_intensity": 0, "raman_active": false, "kinetic_energy": "O 54%, Li 29%"}, {"frequency_cm-1": 284, "symmetry": "Bu (⊥ b)", "relative_intensity": 0, "raman_active": false, "kinetic_energy": "Li 48%, O 31%, Sc 20%"}, {"frequency_cm-1": 286, "symmetry": "Bg", "relative_intensity": null, "raman_active": true, "kinetic_energy": "O 83%", "motion": "turns BO₃ groups"}, {"frequency_cm-1": 292, "symmetry": "Ag", "relative_intensity": null, "raman_active": true, "kinetic_energy": "O 85%"}, {"frequency_cm-1": 302, "symmetry": "Bg", "relative_intensity": null, "raman_active": true, "kinetic_energy": "O 58%, Li 28%", "motion": "shifts BO₃ groups"}, {"frequency_cm-1": 304, "symmetry": "Au (∥ b)", "relative_intensity": 7, "raman_active": false, "kinetic_energy": "O 51%, Li 31%"}, {"frequency_cm-1": 310, "symmetry": "Ag", "relative_intensity": null, "raman_active": true, "kinetic_energy": "O 63%, Li 33%"}, {"frequency_cm-1": 316, "symmetry": "Au (∥ b)", "relative_intensity": 1, "raman_active": false, "kinetic_energy": "O 43%, Li 38%, Sc 17%"}, {"frequency_cm-1": 322, "symmetry": "Bu (⊥ b)", "relative_intensity": 19, "raman_active": false, "kinetic_energy": "O 49%, Li 26%, Sc 18%"}, {"frequency_cm-1": 329, "symmetry": "Bu (⊥ b)", "relative_intensity": 6, "raman_active": false, "kinetic_energy": "O 62%, Li 32%", "motion": "turns BO₃ groups"}, {"frequency_cm-1": 333, "symmetry": "Au (∥ b)", "relative_intensity": 23, "raman_active": false, "kinetic_energy": "Li 60%, O 20%, Sc 17%"}, {"frequency_cm-1": 337, "symmetry": "Bu (⊥ b)", "relative_intensity": 6, "raman_active": false, "kinetic_energy": "O 57%, Sc 31%"}, {"frequency_cm-1": 343, "symmetry": "Ag", "relative_intensity": null, "raman_active": true, "kinetic_energy": "Li 56%, O 41%"}, {"frequency_cm-1": 348, "symmetry": "Au (∥ b)", "relative_intensity": 5, "raman_active": false, "kinetic_energy": "O 43%, Li 40%"}, {"frequency_cm-1": 354, "symmetry": "Bg", "relative_intensity": null, "raman_active": true, "kinetic_energy": "Li 61%, O 27%"}, {"frequency_cm-1": 379, "symmetry": "Ag", "relative_intensity": null, "raman_active": true, "kinetic_energy": "O 87%", "motion": "turns BO₃ groups"}, {"frequency_cm-1": 381, "symmetry": "Bg", "relative_intensity": null, "raman_active": true, "kinetic_energy": "O 78%"}, {"frequency_cm-1": 383, "symmetry": "Bu (⊥ b)", "relative_intensity": 10, "raman_active": false, "kinetic_energy": "Li 63%, Sc 18%, O 16%"}, {"frequency_cm-1": 394, "symmetry": "Au (∥ b)", "relative_intensity": 7, "raman_active": false, "kinetic_energy": "Sc 35%, Li 33%, O 30%", "motion": "stretches Sc–O"}, {"frequency_cm-1": 413, "symmetry": "Bu (⊥ b)", "relative_intensity": 10, "raman_active": false, "kinetic_energy": "O 40%, Li 38%, Sc 21%"}, {"frequency_cm-1": 446, "symmetry": "Bg", "relative_intensity": null, "raman_active": true, "kinetic_energy": "Li 72%, O 22%"}, {"frequency_cm-1": 447, "symmetry": "Ag", "relative_intensity": null, "raman_active": true, "kinetic_energy": "Li 86%"}, {"frequency_cm-1": 448, "symmetry": "Bu (⊥ b)", "relative_intensity": 26, "raman_active": false, "kinetic_energy": "Li 80%"}, {"frequency_cm-1": 452, "symmetry": "Au (∥ b)", "relative_intensity": 2, "raman_active": false, "kinetic_energy": "Li 65%, O 24%"}, {"frequency_cm-1": 470, "symmetry": "Au (∥ b)", "relative_intensity": 3, "raman_active": false, "kinetic_energy": "Li 78%, O 17%"}, {"frequency_cm-1": 504, "symmetry": "Bu (⊥ b)", "relative_intensity": 10, "raman_active": false, "kinetic_energy": "Li 74%, Sc 18%"}, {"frequency_cm-1": 535, "symmetry": "Ag", "relative_intensity": null, "raman_active": true, "kinetic_energy": "Li 83%, O 16%"}, {"frequency_cm-1": 538, "symmetry": "Bg", "relative_intensity": null, "raman_active": true, "kinetic_energy": "Li 63%, O 33%"}, {"frequency_cm-1": 540, "symmetry": "Bu (⊥ b)", "relative_intensity": 13, "raman_active": false, "kinetic_energy": "Li 85%"}, {"frequency_cm-1": 572, "symmetry": "Au (∥ b)", "relative_intensity": 0, "raman_active": false, "kinetic_energy": "Li 58%, O 30%"}, {"frequency_cm-1": 609, "symmetry": "Bg", "relative_intensity": null, "raman_active": true, "kinetic_energy": "O 83%", "motion": "bends BO₃ groups"}, {"frequency_cm-1": 611, "symmetry": "Ag", "relative_intensity": null, "raman_active": true, "kinetic_energy": "O 90%", "motion": "bends BO₃ groups"}, {"frequency_cm-1": 613, "symmetry": "Bu (⊥ b)", "relative_intensity": 3, "raman_active": false, "kinetic_energy": "O 87%", "motion": "bends BO₃ groups"}, {"frequency_cm-1": 614, "symmetry": "Au (∥ b)", "relative_intensity": 0, "raman_active": false, "kinetic_energy": "O 76%, Li 16%", "motion": "bends BO₃ groups"}, {"frequency_cm-1": 644, "symmetry": "Ag", "relative_intensity": null, "raman_active": true, "kinetic_energy": "O 87%", "motion": "bends BO₃ groups"}, {"frequency_cm-1": 656, "symmetry": "Bu (⊥ b)", "relative_intensity": 1, "raman_active": false, "kinetic_energy": "O 84%", "motion": "bends BO₃ groups"}, {"frequency_cm-1": 671, "symmetry": "Au (∥ b)", "relative_intensity": 0, "raman_active": false, "kinetic_energy": "O 67%, B 17%", "motion": "bends BO₃ groups"}, {"frequency_cm-1": 677, "symmetry": "Bg", "relative_intensity": null, "raman_active": true, "kinetic_energy": "O 75%", "motion": "bends BO₃ groups"}, {"frequency_cm-1": 726, "symmetry": "Bu (⊥ b)", "relative_intensity": 6, "raman_active": false, "kinetic_energy": "B 76%, O 23%", "motion": "bends BO₃ groups"}, {"frequency_cm-1": 730, "symmetry": "Au (∥ b)", "relative_intensity": 17, "raman_active": false, "kinetic_energy": "B 68%, O 26%", "motion": "bends BO₃ groups"}, {"frequency_cm-1": 756, "symmetry": "Ag", "relative_intensity": null, "raman_active": true, "kinetic_energy": "B 77%, O 23%", "motion": "bends BO₃ groups"}, {"frequency_cm-1": 772, "symmetry": "Bg", "relative_intensity": null, "raman_active": true, "kinetic_energy": "B 71%, O 27%", "motion": "bends BO₃ groups"}, {"frequency_cm-1": 947, "symmetry": "Bu (⊥ b)", "relative_intensity": 0, "raman_active": false, "kinetic_energy": "O 99%", "motion": "stretches B–O symmetrically"}, {"frequency_cm-1": 955, "symmetry": "Au (∥ b)", "relative_intensity": 0, "raman_active": false, "kinetic_energy": "O 97%", "motion": "stretches B–O symmetrically"}, {"frequency_cm-1": 962, "symmetry": "Ag", "relative_intensity": null, "raman_active": true, "kinetic_energy": "O 99%", "motion": "stretches B–O symmetrically"}, {"frequency_cm-1": 964, "symmetry": "Bg", "relative_intensity": null, "raman_active": true, "kinetic_energy": "O 98%", "motion": "stretches B–O symmetrically"}, {"frequency_cm-1": 1208, "symmetry": "Ag", "relative_intensity": null, "raman_active": true, "kinetic_energy": "B 74%, O 26%", "motion": "stretches B–O antisymmetrically"}, {"frequency_cm-1": 1213, "symmetry": "Bu (⊥ b)", "relative_intensity": 98, "raman_active": false, "kinetic_energy": "B 75%, O 24%", "motion": "stretches B–O antisymmetrically"}, {"frequency_cm-1": 1240, "symmetry": "Bg", "relative_intensity": null, "raman_active": true, "kinetic_energy": "B 74%, O 26%", "motion": "stretches B–O antisymmetrically"}, {"frequency_cm-1": 1250, "symmetry": "Ag", "relative_intensity": null, "raman_active": true, "kinetic_energy": "B 74%, O 26%", "motion": "stretches B–O antisymmetrically"}, {"frequency_cm-1": 1256, "symmetry": "Au (∥ b)", "relative_intensity": 20, "raman_active": false, "kinetic_energy": "B 74%, O 25%", "motion": "stretches B–O antisymmetrically"}, {"frequency_cm-1": 1258, "symmetry": "Bu (⊥ b)", "relative_intensity": 100, "raman_active": false, "kinetic_energy": "B 74%, O 25%", "motion": "stretches B–O antisymmetrically"}, {"frequency_cm-1": 1274, "symmetry": "Au (∥ b)", "relative_intensity": 10, "raman_active": false, "kinetic_energy": "B 76%, O 23%", "motion": "stretches B–O antisymmetrically"}, {"frequency_cm-1": 1345, "symmetry": "Bg", "relative_intensity": null, "raman_active": true, "kinetic_energy": "B 69%, O 30%", "motion": "stretches B–O antisymmetrically"}]}, "ground_state": {"method": "r²SCAN", "program": "dft", "energy_above_hull_meV_per_atom": 0, "magnetic_order": "none"}, "notes_on_the_results": {"notes": ["The second strongest line, at 1213 cm⁻¹, is 98% as strong as the strongest, so a small error could make them change places.", "The Born charges, as means over directions and each element's atoms, are 1.04 for Li, 3.82 for Sc, 2.26 for B and −1.91 for O. A line's dipole needn't follow from the mean Born charges, since their principal values run from 0.84 to 3.06 for B and from −3.06 to −1.18 for O."]}, "run_times": {"this_property": ["r²SCAN DFPT Γ-point phonons, permittivity and Born charges with their ground state (24 atoms, 40 k-points, further k-points of its own for the field's response): 52 s on 16 vCPUs (Intel Xeon)."]}}